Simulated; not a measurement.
{"formula": "CsHgAl2Cl8", "space_group": "R-3", "property": "band gap", "method": {"name": "HSE06, without phonons or spin–orbit coupling, but for the values that name the coupling", "program": "dft", "known_error": "We have no test on such magnets, and in our tests on 44 magnetic insulators of 3d metals HSE06 missed the measured gap by 0.7 eV on average."}, "notes": ["The least direct gap is taken within one spin.", "HSE06's band edges were sought on its k-mesh, at points where the ground state's bands lie at or near their edges, and where its own levels pointed to a narrower gap. So a place that symmetry doesn't fix is usually taken from those bands, and is only rough.", "That is with the moments along c, and is only an estimate, since a magnet's band edges may be other states in the two methods.", "Coordinates of k are in the reciprocal axes of the conventional cell.", "The remaining notes are on the crystal's structure and ground state.", "r²SCAN+rVV10 can choose the wrong magnetic order, or give one to a crystal that really has none."], "caution": "The crystal's structure or ground state is in some doubt; see the notes after the results.", "structure": {"cell": {"a": 6.552, "c": 27.726}, "sites": [["Cs", "3a", 0, 0, 0], ["Hg", "3b", 0, 0, 0.5], ["Al", "6c", 0, 0, 0.253], ["Cl", "6c", 0, 0, 0.3303], ["Cl", "18f", 0.004, 0.3798, 0.4388]], "relaxed_in": "r²SCAN+rVV10", "starting_structure": "a calculated one from the Alexandria database"}, "values": {"band_gap_eV": 1.17, "gap_type": "between opposite spins", "valence_top_at": "near k = (0.17, 0.08, 1.33)", "conduction_bottom_at": "Γ", "least_direct_gap_eV": 3.63, "least_direct_gap_at": "Γ", "band_gap_with_spin_orbit_eV": 1.17, "sizes_of_the_largest_moments_within_atomic_spheres_μB": {"Hg": 0.44}}, "ground_state": {"method": "r²SCAN+rVV10", "program": "dft", "energy_above_hull_meV_per_atom": 81, "band_gap_eV": 0.57, "band_gap_with_spin_orbit_eV": 0.57, "magnetic_order": "ferromagnetic", "kind_of_order_is_decided_in_this_method": false}, "notes_on_the_results": {"notes": ["The valence top is in the majority spin, and the conduction bottom in the other.", "Spin–orbit coupling doesn't change the gap in r²SCAN+rVV10 on this structure, and so is taken not to change HSE06's.", "The remaining notes are on the crystal's structure and ground state.", "The magnetic order is undecided, since the lowest states are too close to rank with confidence.", "The gap depends on the order: in r²SCAN+rVV10 and on the same k-points, another state, with opposed spins and no net moment, has a gap that is 0.06 eV wider."]}, "run_times": {"this_property": ["HSE06 single point with band energies (12 atoms, 25 k-points, bands at 5 k-points, spin-polarised): 50 s on 16 vCPUs (Intel Xeon)."]}}